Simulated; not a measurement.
{"formula": "MgPtF6", "space_group": "R-3", "property": "elastic stiffness", "method": {"name": "r²SCAN, from the stresses under strains of about 1% with the atoms relaxed, at 0 K", "program": "dft", "known_error": "In our tests of r²SCAN on semiconductors and insulators without moments, the bulk modulus was typically 6% from the measured one (167 crystals), and the shear modulus 4%, mostly too high (57)."}, "notes": ["The constants are the independent ones, in Voigt's notation, with x along a and y in the plane of a and b.", "The first three moduli are a polycrystal's, as Hill's means of Reuss's and Voigt's bounds, and they give the sound speeds and the Debye temperature. The hydrostatic bulk modulus is a single crystal's, in the limit of zero pressure. The minimum conductivity is Cahill's estimate of what vibrations alone would carry in the same solid fully disordered, at high temperature, and isn't the crystal's.", "An elastically stable crystal can still have unstable vibrations.", "The values leave out spin–orbit coupling.", "The remaining notes are on the crystal's structure and ground state.", "In our tests on compounds of Rh, Ir, Pd, Pt or Au with oxygen or a halogen, the gap in r²SCAN was typically 30 to 50% narrower than HSE06's, which may itself be too wide.", "With spin–orbit coupling a gap in r²SCAN is usually too narrow, so it needn't be nearer the real one than the gap without."], "caution": "Some of these results are doubtful; see the notes after them.", "values": {"bulk_modulus_GPa": 36.6, "shear_modulus_GPa": 30.1, "young_modulus_GPa": 70.9, "poisson_ratio": 0.18, "elastically_stable": true, "elastic_constants_GPa": {"C11": 65.3, "C12": 0.9, "C13": 34.3, "C33": 91.1, "C44": 51.0, "C14": -22.9, "C15": 1.8}, "density_g_per_cm3": 5.65, "hydrostatic_bulk_modulus_GPa": 33.1, "bulk_modulus_bounds_GPa": [33.1, 40.1], "shear_modulus_bounds_GPa": [23.3, 37.0], "universal_anisotropy_index": 3.2, "bulk_over_shear_modulus": 1.21, "young_moduli_along_x_y_z_GPa": [42.0, 42.0, 55.6], "linear_compressibilities_along_x_y_z_per_TPa": [15.4, 15.4, -0.65], "longitudinal_sound_speed_km_per_s": 3.69, "transverse_sound_speed_km_per_s": 2.31, "mean_sound_speed_km_per_s": 2.54, "debye_temperature_K": 329, "minimum_lattice_thermal_conductivity_W_per_m_K": 0.87}, "structure": {"cell": {"a": 4.985, "c": 13.666}, "sites": [["Mg", "3a", 0, 0, 0], ["Pt", "3b", 0, 0, 0.5], ["F", "18f", 0.0056, 0.3627, 0.2494]], "relaxed_in": "r²SCAN", "starting_structure": "a calculated one, made by putting other elements into a structure from the Materials Project or the Crystallography Open Database and relaxing it with the learned potential PET-OMat"}, "ground_state": {"method": "r²SCAN", "program": "dft", "energy_above_hull_meV_per_atom": 0, "magnetic_order": "none"}, "notes_on_the_results": {"notes": ["The crystal is so anisotropic that its polycrystal's shear modulus, and what follows from that, is only a rough guide."]}, "run_times": {"this_property": ["r²SCAN relaxation in a fixed cell for the elastic constants, 4 runs (8 atoms, 6×6×6 k-mesh, 4 steps): 10 to 13 s each on 16 vCPUs (AMD EPYC), summing to 47 s.", "r²SCAN relaxation in a fixed cell for the elastic constants (8 atoms, 6×6×6 k-mesh, 1 step): 11 s on 4 vCPUs (AMD EPYC).", "Together these used 13 vCPU-minutes."]}}